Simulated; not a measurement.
{"material": "amorphous Sc₀.₆Ti₀.₄O₁.₇ on 4H-SiC", "family": "amorphous insulators on GaN and silicon carbide", "design": {"channel": "4H-SiC", "host": "Sc", "guest": "Ti", "share": 0.4, "nitrogen": 0}, "what": "one cell of amorphous Sc₀.₆Ti₀.₄O₁.₇", "formula": "Sc24Ti16O68", "method": "Quenched from the melt with the learned potential PET-MAD, which also gave the vibrations, and relaxed with its cell in r²SCAN (our DFT code). The gap with vibrations is from one snapshot, so its difference from the gap at rest is noisy. A gap is at Γ. It passes over one filled level for every 20 anions, and up to as many empty ones that are spread over fewer than ten atoms. The optical permittivity is from r²SCAN in VASP.", "check_against_measurements": {"summary": "Barriers for holes were compared with 18 photoemission values from three groups, mostly of simple oxides on GaN. A change of insulator within one group's values was 0.63 eV off, against 1.03 eV for predicting no change, but among the metal oxides alone it was hardly better than predicting no change. Barriers for electrons failed the same check (1.6 eV off, no better than no change), and oxynitrides, the interface's own dipole and the other properties are unchecked.", "properties": {"barrier for holes": {"bar": "missed, with an error in a change of 0.63 eV, where 0.5 was allowed and predicting no change gives 1.03", "least_change_taken_as_resolved": "0.65 eV"}}, "failed": {"barrier for electrons": "an error in a change of 1.63 eV, against a bar of 0.50 and 1.60 for predicting no change"}}, "known_limit": "Against 12 measured cases on GaN and SiC, ten of this method's conduction edges were within about 0.8 eV, as often high as low. MgO's was about 3 eV too low, and that of an oxide of Al and Ti 1.5 eV too high. So a change in the barrier for electrons between insulators was no better than predicting none.", "caveats": ["By our own rule, a cell is partly crystallised if its cations' strongest Bragg peak is over half a perfect crystal's. Glassy ones have 0.15 to 0.4 of it, and some lie between.", "The hybrid's gaps of these glasses can miss those of real films by about 2 eV either way. Silica's is 9.9 eV against a measured 8.9 (Afanas'ev and Stesmans, 2000), and MgO's barriers on GaN are 2.3 eV for holes and 0.1 for electrons, against a measured 1.2 and 2.8 (Supardan and colleagues, 2019)."], "quench_ps": 14.4, "partly_crystallised": false, "density_g_cm3": 3.449, "optical_permittivity_zz": 4.27, "gap_ev": {"r2scan": 3.737, "hse06": 4.985, "dielectric_dependent_pbe0": 5.6, "dielectric_dependent_pbe0_with_vibrations": 5.269}, "cations": {"Sc": {"anions_around": 5.958, "median_bond_angstrom": 2.12}, "Ti": {"anions_around": 5.062, "median_bond_angstrom": 1.907}}, "largest_force_left_ev_angstrom": 0.042, "structure_from_learned_potential": {"lattice_angstrom": [[11.221, 0.0, 0.0], [0.0, 11.221, 0.0], [0.0, 0.0, 11.221]], "sites_fractional": [["O", 0.1659, 0.4732, 0.597], ["Sc", 0.6497, 0.6123, 0.8622], ["O", 0.7347, 0.5689, 0.4845], ["O", 0.0964, 0.9716, 0.0252], ["Sc", 0.4684, 0.0172, 0.7003], ["Sc", 0.2505, 0.4983, 0.7656], ["O", 0.6584, 0.9963, 0.7241], ["O", 0.7717, 0.8007, 0.6255], ["Sc", 0.2693, 0.2526, 0.2281], ["O", 0.0776, 0.5875, 0.816], ["O", 0.4558, 0.2227, 0.278], ["Ti", 0.4239, 0.7216, 0.7567], ["Sc", 0.6707, 0.9275, 0.5355], ["O", 0.0959, 0.2098, 0.0953], ["O", 0.5109, 0.3285, 0.8754], ["O", 0.2747, 0.8251, 0.0474], ["Sc", 0.4894, 0.3984, 0.333], ["Sc", 0.9344, 0.4762, 0.8531], ["O", 0.4016, 0.1246, 0.8401], ["O", 0.7331, 0.921, 0.9672], ["O", 0.2786, 0.2572, 0.5434], ["O", 0.3635, 0.88, 0.7861], ["O", 0.1739, 0.6131, 0.411], ["O", 0.4053, 0.0197, 0.0438], ["O", 0.9023, 0.4454, 0.3235], ["Sc", 0.0053, 0.0264, 0.8511], ["Ti", 0.9302, 0.8692, 0.5965], ["O", 0.8299, 0.9323, 0.2194], ["O", 0.8168, 0.2563, 0.4819], ["O", 0.5991, 0.7744, 0.8168], ["O", 0.5224, 0.1785, 0.6338], ["O", 0.0015, 0.7385, 0.9942], ["O", 0.2675, 0.4531, 0.9367], ["Sc", 0.4535, 0.7884, 0.4458], ["Ti", 0.7265, 0.8814, 0.8117], ["Ti", 0.9315, 0.9466, 0.3435], ["O", 0.6276, 0.822, 0.3956], ["O", 0.2415, 0.074, 0.2231], ["O", 0.5365, 0.7519, 0.151], ["O", 0.7367, 0.2557, 0.6895], ["Ti", 0.098, 0.0593, 0.169], ["O", 0.1207, 0.3005, 0.3233], ["Sc", 0.4029, 0.8775, 0.1669], ["Ti", 0.1873, 0.3627, 0.4722], ["O", 0.616, 0.5336, 0.0202], ["O", 0.0704, 0.888, 0.233], ["O", 0.8401, 0.6392, 0.833], ["O", 0.349, 0.2686, 0.0548], ["Ti", 0.5849, 0.5886, 0.1635], ["Sc", 0.1928, 0.2834, 0.9392], ["O", 0.4947, 0.9189, 0.5615], ["Ti", 0.5303, 0.0799, 0.3135], ["Sc", 0.3973, 0.2854, 0.7001], ["Sc", 0.1451, 0.6452, 0.5805], ["O", 0.738, 0.6554, 0.2264], ["O", 0.628, 0.158, 0.9896], ["Sc", 0.8131, 0.6109, 0.6396], ["Ti", 0.7716, 0.5285, 0.333], ["O", 0.811, 0.3617, 0.9394], ["Sc", 0.4326, 0.4547, 0.983], ["O", 0.6117, 0.0065, 0.1915], ["O", 0.9008, 0.8855, 0.7867], ["Ti", 0.9016, 0.2849, 0.6278], ["Ti", 0.0064, 0.7334, 0.8333], ["O", 0.4323, 0.5104, 0.1639], ["O", 0.8562, 0.2315, 0.1719], ["O", 0.308, 0.4039, 0.3432], ["Ti", 0.4603, 0.1612, 0.9831], ["Sc", 0.5418, 0.5299, 0.5696], ["O", 0.2264, 0.307, 0.7626], ["O", 0.1632, 0.1061, 0.8527], ["Sc", 0.7525, 0.0549, 0.0792], ["O", 0.9984, 0.0891, 0.3125], ["O", 0.5765, 0.3615, 0.4871], ["O", 0.3355, 0.7657, 0.3028], ["Sc", 0.2666, 0.9661, 0.9263], ["Sc", 0.3044, 0.5839, 0.288], ["Ti", 0.2136, 0.9009, 0.6666], ["Sc", 0.1589, 0.7819, 0.3557], ["Sc", 0.944, 0.2709, 0.3421], ["Sc", 0.68, 0.2744, 0.8597], ["O", 0.9847, 0.7122, 0.6419], ["O", 0.4667, 0.579, 0.3971], ["O", 0.4083, 0.4536, 0.6661], ["O", 0.1577, 0.6744, 0.1914], ["Sc", 0.6812, 0.8291, 0.232], ["O", 0.062, 0.9755, 0.6372], ["O", 0.4832, 0.6953, 0.6086], ["Ti", 0.6538, 0.2315, 0.5436], ["O", 0.6355, 0.0969, 0.441], ["O", 0.1301, 0.8556, 0.8183], ["O", 0.0354, 0.3675, 0.9503], ["O", 0.8479, 0.9752, 0.4887], ["Sc", 0.1471, 0.1698, 0.6619], ["O", 0.8899, 0.1198, 0.9644], ["O", 0.6628, 0.5353, 0.7082], ["O", 0.2298, 0.8154, 0.529], ["O", 0.645, 0.4523, 0.258], ["Ti", 0.9261, 0.2635, 0.0315], ["O", 0.9965, 0.8213, 0.4414], ["O", 0.9048, 0.4422, 0.6797], ["Ti", 0.1179, 0.7933, 0.0936], ["O", 0.2706, 0.6749, 0.7126], ["O", 0.4525, 0.5999, 0.8615], ["O", 0.9698, 0.1799, 0.7321], ["O", 0.2838, 0.0419, 0.6425], ["O", 0.0439, 0.2739, 0.5334], ["O", 0.4286, 0.9635, 0.3316]]}, "structure_after_r2scan": {"lattice_angstrom": [[11.205, 0.097, 0.026], [0.097, 11.266, -0.052], [0.026, -0.052, 11.185]], "sites_fractional": [["O", 0.1664, 0.4768, 0.5912], ["Sc", 0.6469, 0.6175, 0.8646], ["O", 0.7225, 0.5744, 0.489], ["O", 0.1009, 0.9745, 0.0224], ["Sc", 0.4686, 0.0169, 0.7004], ["Sc", 0.2423, 0.501, 0.7647], ["O", 0.6588, 0.9938, 0.718], ["O", 0.7715, 0.7996, 0.6254], ["Sc", 0.2689, 0.25, 0.2276], ["O", 0.073, 0.5881, 0.8162], ["O", 0.4571, 0.2183, 0.2741], ["Ti", 0.4208, 0.7218, 0.7577], ["Sc", 0.6685, 0.9229, 0.53], ["O", 0.1015, 0.2131, 0.095], ["O", 0.5065, 0.3265, 0.8763], ["O", 0.2808, 0.8295, 0.0443], ["Sc", 0.4898, 0.3935, 0.334], ["Sc", 0.9309, 0.4815, 0.8586], ["O", 0.3969, 0.1231, 0.8432], ["O", 0.7374, 0.9093, 0.957], ["O", 0.2802, 0.255, 0.5466], ["O", 0.363, 0.8809, 0.7842], ["O", 0.1759, 0.6193, 0.4026], ["O", 0.4045, 0.0227, 0.0462], ["O", 0.9088, 0.4543, 0.3586], ["Sc", 0.0022, 0.0291, 0.8594], ["Ti", 0.9337, 0.8702, 0.5923], ["O", 0.8278, 0.9246, 0.2162], ["O", 0.8162, 0.2497, 0.488], ["O", 0.5955, 0.7769, 0.8086], ["O", 0.5206, 0.1775, 0.6378], ["O", 0.0024, 0.748, 0.9899], ["O", 0.2668, 0.456, 0.9351], ["Sc", 0.4461, 0.7882, 0.4491], ["Ti", 0.7275, 0.874, 0.7968], ["Ti", 0.9313, 0.9457, 0.3376], ["O", 0.6216, 0.8164, 0.3936], ["O", 0.2361, 0.075, 0.2276], ["O", 0.5461, 0.7421, 0.1444], ["O", 0.7328, 0.2563, 0.6935], ["Ti", 0.0955, 0.0636, 0.1666], ["O", 0.1219, 0.2933, 0.3289], ["Sc", 0.4133, 0.8741, 0.1628], ["Ti", 0.189, 0.3588, 0.4737], ["O", 0.6226, 0.5234, 0.0165], ["O", 0.0721, 0.8909, 0.2281], ["O", 0.8361, 0.6467, 0.8322], ["O", 0.3474, 0.2712, 0.0553], ["Ti", 0.5933, 0.5787, 0.1615], ["Sc", 0.1921, 0.2882, 0.9413], ["O", 0.4925, 0.9203, 0.5596], ["Ti", 0.5279, 0.074, 0.3111], ["Sc", 0.3976, 0.2882, 0.7064], ["Sc", 0.1478, 0.6482, 0.5716], ["O", 0.7449, 0.6462, 0.2289], ["O", 0.6276, 0.1542, 0.9878], ["Sc", 0.8118, 0.6095, 0.6413], ["Ti", 0.7712, 0.526, 0.3427], ["O", 0.8121, 0.36, 0.9383], ["Sc", 0.4315, 0.4583, 0.9816], ["O", 0.6053, 0.9916, 0.1872], ["O", 0.9043, 0.8899, 0.7786], ["Ti", 0.8981, 0.2838, 0.6343], ["Ti", 0.0074, 0.7385, 0.8293], ["O", 0.4394, 0.5067, 0.1637], ["O", 0.8711, 0.2774, 0.1826], ["O", 0.3066, 0.4013, 0.3402], ["Ti", 0.4585, 0.1618, 0.9852], ["Sc", 0.5397, 0.5289, 0.5721], ["O", 0.2225, 0.3097, 0.7635], ["O", 0.1588, 0.1091, 0.8521], ["Sc", 0.7457, 0.0361, 0.0684], ["O", 0.9853, 0.0916, 0.3033], ["O", 0.5761, 0.3577, 0.4898], ["O", 0.3437, 0.7626, 0.2965], ["Sc", 0.2695, 0.9713, 0.9244], ["Sc", 0.3081, 0.5818, 0.2854], ["Ti", 0.2144, 0.9016, 0.6626], ["Sc", 0.1658, 0.7871, 0.3481], ["Sc", 0.9462, 0.2768, 0.3523], ["Sc", 0.6779, 0.2766, 0.8638], ["O", 0.9863, 0.7125, 0.6374], ["O", 0.461, 0.5707, 0.4011], ["O", 0.4069, 0.4554, 0.6724], ["O", 0.1636, 0.6786, 0.1838], ["Sc", 0.6847, 0.8176, 0.2332], ["O", 0.0635, 0.9737, 0.6284], ["O", 0.4802, 0.6951, 0.6086], ["Ti", 0.6521, 0.227, 0.5457], ["O", 0.6318, 0.0931, 0.4402], ["O", 0.1305, 0.8581, 0.8146], ["O", 0.0348, 0.3746, 0.9558], ["O", 0.8452, 0.9692, 0.4836], ["Sc", 0.1463, 0.1709, 0.6666], ["O", 0.8919, 0.117, 0.9866], ["O", 0.6614, 0.5366, 0.712], ["O", 0.2416, 0.8158, 0.5228], ["O", 0.6484, 0.4476, 0.2635], ["Ti", 0.9271, 0.2721, 0.0372], ["O", 0.0045, 0.8251, 0.4374], ["O", 0.9009, 0.4415, 0.6859], ["Ti", 0.1229, 0.7972, 0.0881], ["O", 0.2673, 0.6756, 0.7117], ["O", 0.4534, 0.606, 0.8682], ["O", 0.9657, 0.1773, 0.7375], ["O", 0.2826, 0.0421, 0.645], ["O", 0.0432, 0.276, 0.5411], ["O", 0.4219, 0.9645, 0.3292]]}, "run_times": ["r²SCAN and HSE06 on the channel's crystal in our DFT code (8 atoms): 8 s on 16 vCPUs (Intel Xeon).", "melt, quench and vibrations of the glass with PET-MAD, 6 runs (108 atoms): 1,281 to 2,616 s each on 4 vCPUs (AMD EPYC, Intel Xeon).", "r²SCAN relaxation of the glass in our DFT code, 6 runs (108 atoms): 129 to 663 s each on 16 vCPUs (AMD EPYC, Intel Xeon).", "levels of the glass in our DFT code, once with HSE06 and twice with dielectric-dependent PBE0, 6 runs (108 atoms): 391 to 522 s each on 16 vCPUs (AMD EPYC, Intel Xeon).", "melt and quench of the insulator on the channel with PET-MAD, 10 runs (280 atoms): 583 to 1,623 s each on 16 vCPUs (AMD EPYC, Intel Xeon).", "r²SCAN relaxation of the stack in our DFT code, 10 runs (376 atoms): 268 to 751 s each on 16 vCPUs (AMD EPYC, Intel Xeon)."]}